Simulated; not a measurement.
{"series": "dissociative adsorption, as the face changes (reaction: Si₃H₈(g) → Si₃H₇* + H*; crystal: Ge; cover of the other sites: none)", "what_changes": "the face", "about": "These values are gathered from the members' own records, and the series may have further members that aren't given here. A pair of members is compared in the methods that have both. The methods disagree on it if two put it in opposite orders, each by more than any stated margin, and it's otherwise too close to tell if one is within that margin. Signs are counted likewise. A percentage is null where the mean size is within the margin. Agreement between methods doesn't show that they're right.", "quantities": [{"quantity": "the barrier from the lowest earlier minimum on the surface to the saddle, in eV", "methods_and_checks": ["Plane-wave PAW DFT on slabs in the DFT code, with no zero-point terms. A learned potential proposed the structures, r²SCAN+rVV10 converged them, and any other method is a single point on those. This sort of step missed our check against measurements. Against 3 measured activation energies of hydrides' and HCl's sticking on Si(001) and Ge(001), with zero-point terms added and the lowest of our mechanisms for each, r²SCAN+rVV10 was off by 0.33 eV on average (98% of their mean size), and too low in each. On the same structures the error was 0.26 eV (77%) in HSE06-D3(BJ), 0.21 eV (62%) in rev-vdW-DF2, 0.19 eV (57%) in RPBE. An apparent activation energy of sticking is only a rough measure of the saddle's energy from the gas. RPBE has no dispersion term, so can put a state that dispersion binds, as it does a large adsorbed molecule, far too high. The methods' agreement is therefore also counted without it."], "members": [{"member": "(001)-2×1, at the two atoms of one dimer (bare Ge and bare Ge)", "r²SCAN+rVV10": 0.49, "HSE06-D3(BJ)": 0.65, "rev-vdW-DF2": 0.56, "RPBE": 0.33}, {"member": "(111)-2×2 with adatoms, at an adatom and the nearest rest atom (bare Ge and bare Ge)", "r²SCAN+rVV10": 0.59, "HSE06-D3(BJ)": 0.56, "rev-vdW-DF2": 0.7, "RPBE": 0.97}], "agreement": {"margin": 0.03, "all methods but RPBE": {"on_each_member's_sign": {"agree": 2, "disagree": 0}, "on_each_pair's_order": {"agree": 0, "disagree": 1}}, "all methods": {"on_each_member's_sign": {"agree": 2, "disagree": 0}, "on_each_pair's_order": {"agree": 0, "disagree": 1}}, "HSE06-D3(BJ) against r²SCAN+rVV10": {"on_each_member's_sign": {"agree": 2, "disagree": 0}, "on_each_pair's_order": {"agree": 0, "disagree": 1}, "mean_difference": 0.065, "mean_absolute_difference_as_percent_of_the_mean_size": 17.6, "mean_absolute_difference_in_changes_between_members_as_percent_of_their_mean_size": 190.0}, "rev-vdW-DF2 against r²SCAN+rVV10": {"on_each_member's_sign": {"agree": 2, "disagree": 0}, "on_each_pair's_order": {"agree": 1, "disagree": 0}, "mean_difference": 0.09, "mean_absolute_difference_as_percent_of_the_mean_size": 16.7, "mean_absolute_difference_in_changes_between_members_as_percent_of_their_mean_size": 40.0}, "RPBE against r²SCAN+rVV10": {"on_each_member's_sign": {"agree": 2, "disagree": 0}, "on_each_pair's_order": {"agree": 1, "disagree": 0}, "mean_difference": 0.11, "mean_absolute_difference_as_percent_of_the_mean_size": 50.0, "mean_absolute_difference_in_changes_between_members_as_percent_of_their_mean_size": 540.0}}}, {"quantity": "the largest rise on the whole way from the reactants to the products, any desorption included, in eV", "methods_and_checks": ["Plane-wave PAW DFT on slabs in the DFT code, with no zero-point terms. A learned potential proposed the structures, r²SCAN+rVV10 converged them, and any other method is a single point on those. This sort of step missed our check against measurements. Against 3 measured activation energies of hydrides' and HCl's sticking on Si(001) and Ge(001), with zero-point terms added and the lowest of our mechanisms for each, r²SCAN+rVV10 was off by 0.33 eV on average (98% of their mean size), and too low in each. On the same structures the error was 0.26 eV (77%) in HSE06-D3(BJ), 0.21 eV (62%) in rev-vdW-DF2, 0.19 eV (57%) in RPBE. An apparent activation energy of sticking is only a rough measure of the saddle's energy from the gas. RPBE has no dispersion term, so can put a state that dispersion binds, as it does a large adsorbed molecule, far too high. The methods' agreement is therefore also counted without it."], "members": [{"member": "(001)-2×1, at the two atoms of one dimer (bare Ge and bare Ge)", "r²SCAN+rVV10": 0.49, "HSE06-D3(BJ)": 0.65, "rev-vdW-DF2": 0.56, "RPBE": 0.82}, {"member": "(111)-2×2 with adatoms, at an adatom and the nearest rest atom (bare Ge and bare Ge)", "r²SCAN+rVV10": 0.59, "HSE06-D3(BJ)": 0.56, "rev-vdW-DF2": 0.7, "RPBE": 1.24}], "agreement": {"margin": 0.03, "all methods but RPBE": {"on_each_member's_sign": {"agree": 2, "disagree": 0}, "on_each_pair's_order": {"agree": 0, "disagree": 1}}, "all methods": {"on_each_member's_sign": {"agree": 2, "disagree": 0}, "on_each_pair's_order": {"agree": 0, "disagree": 1}}, "HSE06-D3(BJ) against r²SCAN+rVV10": {"on_each_member's_sign": {"agree": 2, "disagree": 0}, "on_each_pair's_order": {"agree": 0, "disagree": 1}, "mean_difference": 0.065, "mean_absolute_difference_as_percent_of_the_mean_size": 17.6, "mean_absolute_difference_in_changes_between_members_as_percent_of_their_mean_size": 190.0}, "rev-vdW-DF2 against r²SCAN+rVV10": {"on_each_member's_sign": {"agree": 2, "disagree": 0}, "on_each_pair's_order": {"agree": 1, "disagree": 0}, "mean_difference": 0.09, "mean_absolute_difference_as_percent_of_the_mean_size": 16.7, "mean_absolute_difference_in_changes_between_members_as_percent_of_their_mean_size": 40.0}, "RPBE against r²SCAN+rVV10": {"on_each_member's_sign": {"agree": 2, "disagree": 0}, "on_each_pair's_order": {"agree": 1, "disagree": 0}, "mean_difference": 0.49, "mean_absolute_difference_as_percent_of_the_mean_size": 90.7, "mean_absolute_difference_in_changes_between_members_as_percent_of_their_mean_size": 320.0}}}, {"quantity": "the saddle's energy from the gas, in eV", "methods_and_checks": ["Plane-wave PAW DFT on slabs in the DFT code, with no zero-point terms. A learned potential proposed the structures, r²SCAN+rVV10 converged them, and any other method is a single point on those. This sort of step missed our check against measurements. Against 3 measured activation energies of hydrides' and HCl's sticking on Si(001) and Ge(001), with zero-point terms added and the lowest of our mechanisms for each, r²SCAN+rVV10 was off by 0.33 eV on average (98% of their mean size), and too low in each. On the same structures the error was 0.26 eV (77%) in HSE06-D3(BJ), 0.21 eV (62%) in rev-vdW-DF2, 0.19 eV (57%) in RPBE. An apparent activation energy of sticking is only a rough measure of the saddle's energy from the gas. RPBE has no dispersion term, so can put a state that dispersion binds, as it does a large adsorbed molecule, far too high. The methods' agreement is therefore also counted without it."], "members": [{"member": "(001)-2×1, at the two atoms of one dimer (bare Ge and bare Ge)", "r²SCAN+rVV10": -0.26, "HSE06-D3(BJ)": -0.42, "rev-vdW-DF2": -0.07, "RPBE": 0.82}, {"member": "(111)-2×2 with adatoms, at an adatom and the nearest rest atom (bare Ge and bare Ge)", "r²SCAN+rVV10": 0.13, "HSE06-D3(BJ)": -0.15, "rev-vdW-DF2": 0.24, "RPBE": 1.24}], "agreement": {"margin": 0.03, "all methods but RPBE": {"on_each_member's_sign": {"agree": 1, "disagree": 1}, "on_each_pair's_order": {"agree": 1, "disagree": 0}}, "all methods": {"on_each_member's_sign": {"agree": 0, "disagree": 2}, "on_each_pair's_order": {"agree": 1, "disagree": 0}}, "HSE06-D3(BJ) against r²SCAN+rVV10": {"on_each_member's_sign": {"agree": 1, "disagree": 1}, "on_each_pair's_order": {"agree": 1, "disagree": 0}, "mean_difference": -0.22, "mean_absolute_difference_as_percent_of_the_mean_size": 112.8, "mean_absolute_difference_in_changes_between_members_as_percent_of_their_mean_size": 30.8}, "rev-vdW-DF2 against r²SCAN+rVV10": {"on_each_member's_sign": {"agree": 2, "disagree": 0}, "on_each_pair's_order": {"agree": 1, "disagree": 0}, "mean_difference": 0.15, "mean_absolute_difference_as_percent_of_the_mean_size": 76.9, "mean_absolute_difference_in_changes_between_members_as_percent_of_their_mean_size": 20.5}, "RPBE against r²SCAN+rVV10": {"on_each_member's_sign": {"agree": 1, "disagree": 1}, "on_each_pair's_order": {"agree": 1, "disagree": 0}, "mean_difference": 1.09, "mean_absolute_difference_as_percent_of_the_mean_size": 561.5, "mean_absolute_difference_in_changes_between_members_as_percent_of_their_mean_size": 7.7}}}, {"quantity": "the adsorption energy, in eV", "methods_and_checks": ["Plane-wave PAW DFT on slabs in the DFT code, with no zero-point terms. A learned potential proposed the structures, r²SCAN+rVV10 converged them, and any other method is a single point on those. This sort of step missed our check against measurements. Against 3 measured activation energies of hydrides' and HCl's sticking on Si(001) and Ge(001), with zero-point terms added and the lowest of our mechanisms for each, r²SCAN+rVV10 was off by 0.33 eV on average (98% of their mean size), and too low in each. On the same structures the error was 0.26 eV (77%) in HSE06-D3(BJ), 0.21 eV (62%) in rev-vdW-DF2, 0.19 eV (57%) in RPBE. An apparent activation energy of sticking is only a rough measure of the saddle's energy from the gas. RPBE has no dispersion term, so can put a state that dispersion binds, as it does a large adsorbed molecule, far too high. The methods' agreement is therefore also counted without it."], "members": [{"member": "(001)-2×1, at the two atoms of one dimer (bare Ge and bare Ge)", "r²SCAN+rVV10": -0.75, "HSE06-D3(BJ)": -1.07, "rev-vdW-DF2": -0.63, "RPBE": 0.49}, {"member": "(111)-2×2 with adatoms, at an adatom and the nearest rest atom (bare Ge and bare Ge)", "r²SCAN+rVV10": -0.46, "HSE06-D3(BJ)": -0.71, "rev-vdW-DF2": -0.46, "RPBE": 0.28}], "agreement": {"margin": 0.03, "all methods but RPBE": {"on_each_member's_sign": {"agree": 2, "disagree": 0}, "on_each_pair's_order": {"agree": 1, "disagree": 0}}, "all methods": {"on_each_member's_sign": {"agree": 0, "disagree": 2}, "on_each_pair's_order": {"agree": 0, "disagree": 1}}, "HSE06-D3(BJ) against r²SCAN+rVV10": {"on_each_member's_sign": {"agree": 2, "disagree": 0}, "on_each_pair's_order": {"agree": 1, "disagree": 0}, "mean_difference": -0.285, "mean_absolute_difference_as_percent_of_the_mean_size": 47.1, "mean_absolute_difference_in_changes_between_members_as_percent_of_their_mean_size": 24.1}, "rev-vdW-DF2 against r²SCAN+rVV10": {"on_each_member's_sign": {"agree": 2, "disagree": 0}, "on_each_pair's_order": {"agree": 1, "disagree": 0}, "mean_difference": 0.06, "mean_absolute_difference_as_percent_of_the_mean_size": 9.9, "mean_absolute_difference_in_changes_between_members_as_percent_of_their_mean_size": 41.4}, "RPBE against r²SCAN+rVV10": {"on_each_member's_sign": {"agree": 0, "disagree": 2}, "on_each_pair's_order": {"agree": 0, "disagree": 1}, "mean_difference": 0.99, "mean_absolute_difference_as_percent_of_the_mean_size": 163.6, "mean_absolute_difference_in_changes_between_members_as_percent_of_their_mean_size": 172.4}}}, {"quantity": "the reaction energy, in eV", "methods_and_checks": ["Plane-wave PAW DFT on slabs in the DFT code, with no zero-point terms. A learned potential proposed the structures, r²SCAN+rVV10 converged them, and any other method is a single point on those. This sort of step missed our check against measurements. Against 3 measured activation energies of hydrides' and HCl's sticking on Si(001) and Ge(001), with zero-point terms added and the lowest of our mechanisms for each, r²SCAN+rVV10 was off by 0.33 eV on average (98% of their mean size), and too low in each. On the same structures the error was 0.26 eV (77%) in HSE06-D3(BJ), 0.21 eV (62%) in rev-vdW-DF2, 0.19 eV (57%) in RPBE. An apparent activation energy of sticking is only a rough measure of the saddle's energy from the gas. RPBE has no dispersion term, so can put a state that dispersion binds, as it does a large adsorbed molecule, far too high. The methods' agreement is therefore also counted without it."], "members": [{"member": "(001)-2×1, at the two atoms of one dimer (bare Ge and bare Ge)", "r²SCAN+rVV10": -1.97, "HSE06-D3(BJ)": -2.17, "rev-vdW-DF2": -1.53, "RPBE": -0.64}, {"member": "(111)-2×2 with adatoms, at an adatom and the nearest rest atom (bare Ge and bare Ge)", "r²SCAN+rVV10": -1.21, "HSE06-D3(BJ)": -1.58, "rev-vdW-DF2": -0.88, "RPBE": -0.08}], "agreement": {"margin": 0.03, "all methods but RPBE": {"on_each_member's_sign": {"agree": 2, "disagree": 0}, "on_each_pair's_order": {"agree": 1, "disagree": 0}}, "all methods": {"on_each_member's_sign": {"agree": 2, "disagree": 0}, "on_each_pair's_order": {"agree": 1, "disagree": 0}}, "HSE06-D3(BJ) against r²SCAN+rVV10": {"on_each_member's_sign": {"agree": 2, "disagree": 0}, "on_each_pair's_order": {"agree": 1, "disagree": 0}, "mean_difference": -0.285, "mean_absolute_difference_as_percent_of_the_mean_size": 17.9, "mean_absolute_difference_in_changes_between_members_as_percent_of_their_mean_size": 22.4}, "rev-vdW-DF2 against r²SCAN+rVV10": {"on_each_member's_sign": {"agree": 2, "disagree": 0}, "on_each_pair's_order": {"agree": 1, "disagree": 0}, "mean_difference": 0.385, "mean_absolute_difference_as_percent_of_the_mean_size": 24.2, "mean_absolute_difference_in_changes_between_members_as_percent_of_their_mean_size": 14.5}, "RPBE against r²SCAN+rVV10": {"on_each_member's_sign": {"agree": 2, "disagree": 0}, "on_each_pair's_order": {"agree": 1, "disagree": 0}, "mean_difference": 1.23, "mean_absolute_difference_as_percent_of_the_mean_size": 77.4, "mean_absolute_difference_in_changes_between_members_as_percent_of_their_mean_size": 26.3}}}]}